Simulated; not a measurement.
{"formula": "LaCoC2", "space_group": "Amm2", "property": "plasma frequency and Fermi velocity", "method": {"name": "r²SCAN", "program": "The DFT code and BoltzTraP2 26.3.1", "known_error": "In our tests on 28 metals, its plasma frequencies missed the measured ones by 13% in the median and were mostly too high, most of all in the magnets Fe and FeSn, at 1.7 and 2.6 times the measured."}, "notes": ["BoltzTraP2 interpolated the bands from 1547 irreducible k-points. The sums over the Fermi surface are at 300 K, without spin–orbit coupling. The plasma frequency is Drude's, unscreened. All electrons are taken to have one mean free path λ, which isn't calculated. Correlations that make electrons heavier are left out.", "The remaining notes are on the crystal's structure and ground state.", "r²SCAN puts the magnetic metals Cr, Fe and Co too low in energy beside many of their compounds, so one that has been made can seem unstable, most of all where that element is among its competing phases."], "structure": {"cell": {"a": 3.937, "b": 4.528, "c": 6.108}, "sites": [["La", "2a", 0, 0, 0], ["Co", "2b", 0.5, 0, 0.3872], ["C", "4e", 0.5, 0.1513, 0.6919]], "relaxed_in": "r²SCAN", "starting_structure": "a calculated one from the Alexandria database"}, "values": {"plasma_frequency_eV": 1.49, "rms_fermi_velocity_1e5_m_per_s": 1.99, "resistivity_times_mean_free_path_1e-16_ohm_m2": 46.3, "lowest_plasma_frequency_eV": 1.39, "highest_plasma_frequency_eV": 1.59, "resistivity_times_mean_free_path_along_best_axis_1e-16_ohm_m2": 42.0, "resistivity_times_mean_free_path_along_worst_axis_1e-16_ohm_m2": 49.7}, "ground_state": {"method": "r²SCAN", "program": "dft", "energy_above_hull_meV_per_atom": 21, "magnetic_order": "none"}, "notes_on_the_results": {"notes": ["The plasma frequency is 1.59 eV along b, 1.49 along c and 1.39 along a, with a root mean square of 1.49. On their own k-mesh, these sums have 0.29 states per eV and atom at the Fermi level.", "The resistivity times λ is 42.0 × 10⁻¹⁶ Ω m² along b, 48.1 along c and 49.7 along a, with a harmonic mean of 46.3.", "The remaining notes are on the crystal's structure and ground state.", "The crystal lies 21 meV per atom above another structure of this formula, one from the Materials Project in space group Cc."]}, "run_times": {"this_property": ["r²SCAN single point with band energies, 4 runs (4 atoms, 800 k-points): from 15 s (bands at 224 k-points) to 25 s (bands at 320 k-points) on 4 vCPUs (Intel Xeon), summing to 85 s.", "r²SCAN single point with band energies (4 atoms, 800 k-points, bands at 1,547 k-points): 6 s on 16 vCPUs (AMD EPYC).", "BoltzTraP2, band interpolation and Boltzmann transport, 3 runs (4 atoms, 2 bands): from 4 s (224 irreducible k-points) to 22 s (1,547 irreducible k-points) on 4 vCPUs (AMD EPYC), summing to 33 s.", "Together these used 9.5 vCPU-minutes."]}}